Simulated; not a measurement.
{"formula": "RhTe6I3", "space_group": "R-3c", "property": "point defect", "of": {"defect": "Br on I's site"}, "method": {"name": "r²SCAN+rVV10 supercell at one k-point, searched from several starting structures in PBEsol, corrected for its size, and set against HSE06's band edges", "program": "VASP 6.6.1, with our DFT code for the band edges and the permittivity, and pydefect 0.10.1 for the correction"}, "notes": ["Charges from +2 to −2 were calculated, in a supercell of 60 atoms whose images lie 10.0 Å apart. There, at one mean-value k-point, away from Γ, VASP relaxed 15 defect structures with PBEsol, and then, with r²SCAN+rVV10, the best at each charge that the defect held. A relaxation stops, often at its first step in the second functional, once it is predicted to gain under 4 meV more in the first or 8 meV in the second, and that gain is counted. One that runs out of steps may have up to 50 meV left. The size correction (after Kumagai and Oba) uses a static permittivity of 14 to 43 by axis.", "An electron that might trap itself beside it wasn't sought. Only the nearest neighbours are listed, so longer bonds may be left out.", "The remaining notes are on the crystal's structure and ground state.", "Without spin–orbit coupling, a narrow gap in r²SCAN+rVV10 of a compound of Sb, Te, Hg or Tl can be too wide as well as too narrow.", "With spin–orbit coupling a gap in r²SCAN+rVV10 is usually too narrow, so it needn't be nearer the real one than the gap without."], "caution": "Some of these results are doubtful; see the notes after them.", "values": {"host_band_gap_eV": 1.43, "stable_charges": [0], "transition_levels": [], "formation_energy_with_fermi_level_at_valence_band_top_eV": {"0": 0.43}, "formation_energy_with_fermi_level_in_mid_gap_eV": 0.43, "growth_for_these_energies": {"chemical_potentials_from_elements_at_0_K_eV": {"Br": -1.08, "I": -0.31}, "in_equilibrium_with": ["Br₂ gas at 1000 K and 1 bar", "elemental Te", "solid Rh₃Te₈ from the Materials Project"]}}, "structure": {"cell": {"a": 15.436, "c": 9.989}, "sites": [["Rh", "6a", 0, 0, 0.25], ["Te", "36f", 0.0679, 0.1635, 0.095], ["I", "18e", 0.7319, 0, 0.25]], "relaxed_in": "r²SCAN+rVV10", "starting_structure": "a calculated one from the Materials Project"}, "ground_state": {"method": "r²SCAN+rVV10", "program": "our DFT code", "energy_above_hull_meV_per_atom": 0, "magnetic_order": "none"}, "notes_on_the_results": {"notes": ["Aligned by the mean electrostatic potential, HSE06's valence-band top lies 0.20 eV below r²SCAN+rVV10's, and its conduction-band bottom 0.12 eV above r²SCAN+rVV10's, whose gap is 1.10 eV with the supercell's settings. These values leave out spin–orbit coupling, which narrows the ground state's gap by 0.11 eV. Unless it is said below, a deep level stays put while those edges move, so its depth changes by that edge's shift.", "The defect is neutral at every Fermi level, with no level in the gap.", "At a charge of 0, it has 2 Te at 2.93 Å and 2 I at 3.79 Å, where I had 2 Te at 3.09 Å and 2 I at 3.76 Å.", "By these energies the crystal can't form from I₂ at 1000 K and 1 bar (−1.06 eV for I), so the growth that needs the least of that gas is taken, whether or not it is the best.", "The remaining notes are on the crystal's structure and ground state.", "The ground state's band edges weren't searched for again with spin–orbit coupling, so its gap with that may be too wide."], "on_the_method": {"known_error": "This sort of defect wasn't checked systematically, but donors' levels deeper than 0.1 eV were 0.4 eV from measured ones on average, and anion vacancies' 0.6 eV; formation energies were 0.5 eV off for Schottky and Frenkel pairs, nearly all in halides, and a like calculation of neutral oxygen vacancies was 0.8 eV off."}}, "run_times": {"this_property": ["Our DFT code, r²SCAN single point, 2 runs (20 atoms): 26 s (3×3×3 k-mesh) and 47 s (4×4×4 k-mesh) on 4 vCPUs (AMD EPYC).", "Our DFT code, r²SCAN single point with band energies, 2 runs (20 atoms, 3×3×3 k-mesh): 15 s (bands at 25 k-points) and 18 s (bands at 37 k-points) on 16 vCPUs (AMD EPYC).", "Our DFT code, r²SCAN single point with band energies (20 atoms, 3×3×3 k-mesh, bands at 4 k-points): 22 s on 4 vCPUs (Intel Xeon).", "Our DFT code, HSE06 single point with band energies (20 atoms, 3×3×3 k-mesh, bands at 5 k-points): 4.5 min on 32 vCPUs (Intel Xeon).", "Our DFT code, r²SCAN DFPT Γ-point phonons, permittivity and Born charges with their ground state (20 atoms, 32 k-points, 250-point k-mesh for the density and further k-points of its own for the field's response): 5.4 min on 16 vCPUs (AMD EPYC).", "pydefect, finite-size charge corrections, 12 runs: 2 s each on 4 vCPUs (AMD EPYC), summing to 24 s.", "Its runs, timed or not, include those on the perfect crystal, and any on an element, but not those behind its hull of competing phases."]}}